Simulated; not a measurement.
{"formula": "TaSbO4", "space_group": "Pnna", "property": "refractive index and optical absorption", "method": {"name": "r²SCAN by independent particles, moved to HSE06's gap, without excitons, local fields, phonons or spin–orbit coupling", "program": "dft", "known_error": "In our tests on 54 crystals with direct gaps over 1.2 eV, it missed the refractive index measured below the gap by 3% on average, while Abbe numbers were about a quarter too high, and absorption near the edge was often only half the measured."}, "notes": ["If p, d or f levels of Sb form a band edge, spin–orbit coupling mixes them, which can brighten a weak or forbidden transition, though not one that parity forbids, and can shrink the spread between polarisations.", "The onsets share the error of HSE06's gap. In our tests on 35 oxides of early transition metals to which it gave over 4 eV, HSE06's gap was always wider than the measured one, mostly an edge of absorption, by 1.0 eV on average.", "The remaining notes are on the crystal's structure and ground state.", "In a wide-gap oxide of Ti, V, Nb, Ta, Mo or W, the gap in r²SCAN is typically 0 to 15% below the measured edge of absorption, by our tests."], "caution": "Some of these results are doubtful; see the notes after them.", "values": {"refractive_index_at_long_wavelengths": 2.23, "electronic_permittivity": 4.99, "refractive_index_at_589_nm": 2.31, "refractive_index_at_589_nm_by_polarisation": {"along a": 2.38, "along b": 2.29, "along c": 2.27}, "birefringence_at_long_wavelengths": 0.094, "birefringence_at_589_nm": 0.108, "abbe_number": 22, "onset_of_direct_absorption_at_1_per_μm_eV": 4.26, "onset_above_band_gap_eV": 0.08, "onset_of_direct_absorption_at_10_per_μm_eV": 4.56, "direct_absorption_at_589_nm_per_μm": 0, "efficiency_of_an_ideal_solar_cell_0.5_μm_thick_by_direct_absorption_percent": 0.0}, "measured": ["Measured on SbTaO4 (stibiotantalite, Pna21): refractive index 2.374 (at 589 nm, least principal value).", "Measured on SbTaO4 (stibiotantalite, Pna21): refractive index 2.45 (at 589 nm, greatest principal value).", "Measured on SbTaO4 (stibiotantalite, Pna21): refractive index 2.452 (at 589 nm, greatest principal value).", "Measured on SbTaO4 (stibiotantalite, Pna21): refractive index 2.383 (at 589 nm, middle principal value).", "Measured on SbTaO4 (stibiotantalite, Pna21): refractive index 2.37 (at 589 nm, least principal value).", "Measured on SbTaO4 (stibiotantalite, Pna21): refractive index 2.345 (at 589 nm, least principal value).", "Measured on SbTaO4 (stibiotantalite, Pna21): refractive index 2.46 (single crystal, at 589 nm, greatest principal value).", "Measured on SbTaO4 (stibiotantalite, Pna21): size of the birefringence 0.08 (single crystal, at 589 nm)."], "structure": {"cell": {"a": 5.56, "b": 11.886, "c": 4.97}, "sites": [["Ta", "4d", 0.1236, 0.25, 0.25], ["Sb", "4c", 0.25, 0, 0.6958], ["O", "8e", 0.0808, 0.0948, 0.4165], ["O", "8e", 0.1513, 0.6991, 0.5076]], "relaxed_in": "r²SCAN", "starting_structure": "a calculated one from the Materials Project"}, "ground_state": {"method": "r²SCAN", "program": "dft", "energy_above_hull_meV_per_atom": 0, "magnetic_order": "none"}, "notes_on_the_results": {"notes": ["Every transition is moved up by 0.71 eV, which makes the least direct gap 4.19 eV, as in HSE06. That is also its band gap, to within 0.02 eV.", "The transition across r²SCAN's least direct gap, at Γ, is weak: its Kane energy 2|p|²/m is 0.02 eV, as a mean over polarisations (0.06 along a, 0.00 along b and 0.00 along c). That is summed over the 2 transitions within about 0.03 eV of the lowest. The first transition at that point whose mean Kane energy is 1 eV or more lies 0.95 eV higher.", "Some polarisation reaches 1 per μm at 4.23 eV, and at 4.41 eV all of them do, a spread of 0.18 eV. By axis, it is first reached at 4.23 eV along a, 4.26 eV along b and 4.41 eV along c.", "Up to 11 eV, the mean ε₂, smoothed, has a peak of 8.5 at 5.8 eV.", "Spin–orbit coupling, which is left out, narrows the least direct gap by 0.05 eV, and may move the onsets by as much."]}, "run_times": {"this_property": ["HSE06 single point with band energies (24 atoms, 18 k-points, bands at 3 k-points): 97 s on 16 vCPUs (AMD EPYC).", "r²SCAN single point with independent-particle optics, 2 runs (24 atoms, 60 k-points): 22 s (1 k-point for the optics, 58 empty bands) and 7.8 min (91 empty bands) on 4 vCPUs (AMD EPYC).", "Together these used 59 vCPU-minutes."]}}